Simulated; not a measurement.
{"formula": "Ba2Cu(AsO4)2", "space_group": "C2/m", "property": "relaxed structure and formation energy", "method": {"name": "r²SCAN+U (U = 3 eV on Cu)", "program": "dft", "known_error": "On oxides, oxysalts and halides of mono- and divalent Cu in our tests, each left out of the fit of its elements' energies, it missed measured formation enthalpies by 0.02 eV per atom on average. Its competing phases and elements may have used one too. Put on one zero, their energies agreed within 0.13 meV per atom in nine of ten, but about one magnetic run in fifty ended in another state."}, "notes": ["A learned potential took the relaxation's first steps, and DFT finished it. No distortion of lower symmetry was looked for, except any that an order of spins or orbitals brings, so the crystal may be unstable against one.", "The hull is built from a list of measured and predicted phases of these elements, in the same method. Most of those were relaxed by a learned potential and then loosely by DFT, which in a few left the potential's cell as it was.", "The energies of the metals with a U, and of O₂, F₂ and Cl₂, each have a shift that is fitted to measured formation enthalpies.", "A label such as O1 counts that element's sites, in the structure's order.", "The formation energy is relative to bcc Ba, Cu's fitted energy, black As (not its usual form) and O₂'s fitted energy.", "Our list of phases has no other structure of this formula, so none was compared.", "Its gap is called direct or indirect in the zone of the magnetic cell, which is twice as large as the crystal's primitive cell and folds its bands.", "In our tests on ten oxides and oxychlorides of divalent Cu, the gap in r²SCAN with a U missed measured ones by 0.4 eV on average, and was from 1.0 too narrow to 0.4 too wide.", "r²SCAN+U can choose the wrong magnetic order, or give one to a crystal that really has none."], "caution": "Some of these results are doubtful; see the notes after them.", "values": {"formation_energy_eV_per_atom": -2.139, "energy_above_hull_meV_per_atom": 3, "band_gap_eV": 2.52, "gap_is_direct": false, "least_direct_gap_eV": 2.58, "density_g_per_cm3": 4.56, "volume_Å3_per_atom": 17.26, "magnetic_order": "antiferromagnetic", "kind_of_order_is_decided_in_this_method": true, "net_moment_μB_per_formula_unit": 0.0, "dimensions_of_bonding": 3, "is_polar": false, "nearest_neighbours_Å": {"As–O": 1.66, "Cu–O": 1.95, "Ba–O": 2.61}, "neighbours": {"Ba": "9 O at 2.61 to 3.12 Å", "Cu": "4 O at 1.95 Å [CuO₄ square, angles 84 to 96°]", "As": "4 O (1 at 1.66, 1 at 1.69 and 2 at 1.71 Å) [AsO₄ tetrahedron, angles 105 to 114°]", "O1": "1 As at 1.69 Å and 3 Ba (2 at 2.85 and 1 at 3.12 Å)", "O2": "1 As at 1.66 Å and 2 Ba at 2.61 and 2.72 Å", "O3": "1 As at 1.71 Å, 1 Cu at 1.95 Å (As–O–Cu 125°) and 2 Ba at 2.91 and 2.96 Å"}, "shortest_distances_of_other_pairs_Å": {"Ba–Cu": 3.97}, "lowest_mixture_of_other_formulas": [{"formula": "Ba3(AsO4)2", "space_group": "R-3m", "share_of_atoms": 0.5, "formation_energy_eV_per_atom": -2.615, "structure_is_from": "the Materials Project"}, {"formula": "BaCu2(AsO4)2", "space_group": "P2_1/c", "share_of_atoms": 0.5, "formation_energy_eV_per_atom": -1.669, "structure_is_from": "the Materials Project"}], "energy_above_that_mixture_meV_per_atom": 3}, "structure": {"cell": {"a": 12.419, "b": 5.327, "c": 7.09, "beta": 106.95}, "sites": [["Ba", "4i", 0.3266, 0, 0.283], ["Cu", "2a", 0, 0, 0], ["As", "4i", 0.3665, 0, 0.7977], ["O", "4i", 0.2336, 0, 0.6466], ["O", "4i", 0.4567, 0, 0.6644], ["O", "8j", 0.1216, 0.2447, 0.0509]], "relaxed_in": "r²SCAN+U (U = 3 eV on Cu)", "before_relaxation": {"source": "a calculated one, made by putting other elements into a structure from the Materials Project or the Crystallography Open Database and relaxing it with the learned potential PET-OMat", "space_group": "C2/m", "cell": {"a": 12.62, "b": 5.376, "c": 7.236, "beta": 106.88}, "sites": [["Ba", "4i", 0.3279, 0, 0.2822], ["Cu", "2a", 0, 0, 0], ["As", "4i", 0.3667, 0, 0.7963], ["O", "4i", 0.233, 0, 0.6484], ["O", "4i", 0.456, 0, 0.6607], ["O", "8j", 0.1213, 0.2431, 0.0507]]}}, "notes_on_the_results": {"notes": ["Occupations of the d shells' natural orbitals, out of 1 for each spin, with U = 3 eV on Cu: Cu, majority 1.00 × 2, 0.99 × 2, 0.98 and minority 1.00 × 2, 0.99, 0.98, 0.33.", "The electrons with a U may settle in several states, and this is the lowest that a search found in this cell."]}, "run_times": {"relaxation_and_ground_state": ["The learned potential PET-MAD, first guess at the structure, which DFT may not use (13 atoms): 17 s on 4 vCPUs (Intel Xeon).", "r²SCAN+U single point, 7 runs: from 10 s (13 atoms, 48 k-points, light settings) to 42 s (13 atoms, 200 k-points, spin-polarised) on 4 vCPUs, summing to 2.4 min.", "r²SCAN+U single point, 9 runs (spin-polarised): from 6 s (26 atoms, 18 k-points, light settings) to 29 s (26 atoms, 96 k-points) on 16 vCPUs (AMD EPYC), summing to 1.9 min.", "r²SCAN+U search for the lowest filling of the orbitals, 2 runs (spin-polarised, light settings): 5 s (13 atoms, 15 k-points) and 43 s (26 atoms, 8 k-points) on 4 vCPUs (AMD EPYC).", "r²SCAN+U relaxation (13 atoms, 48 k-points, spin-polarised, 5 steps): 8 s on 16 vCPUs (AMD EPYC).", "r²SCAN+U single point with band energies (26 atoms, 96 k-points, bands at 107 k-points, spin-polarised): 5 s on one H100 GPU.", "r²SCAN+U single point with band energies (26 atoms, 96 k-points, bands at 66 k-points, spin-polarised): 39 s on 16 vCPUs (AMD EPYC).", "Together these used 56 vCPU-minutes and 5 s of an H100."]}}